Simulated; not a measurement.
{"formula": "Zn6VO4(PO4)3", "space_group": "P1", "property": "Seebeck coefficient against doping and temperature", "of": {"carriers": "electrons"}, "method": {"name": "Boltzmann equation at a constant relaxation time, on HSE06's bands with spin–orbit coupling, as our own script fitted them to its levels and r²SCAN's", "program": "The DFT code and BoltzTraP2 26.3.1", "known_error": "In our only tests with gaps over 1 eV in r²SCAN, on three oxides and TiCoSb, whose gaps reach 2.2 eV, it fell short of all 14 measured coefficients, typically by a third."}, "notes": ["BoltzTraP2 interpolated the bands from 111 k-points that symmetry leaves distinct, and misses further points near the edges by about 3 meV.", "Each mass is that of one parabolic band with as many electrons and the same conductivity or Seebeck coefficient.", "While one sign of carrier conducts, the coefficient depends on how the relaxation time changes with energy, and not on its length. The second set of values has scattering in proportion to the density of states, which in doped crystals missed measurements by more, nearly always falling short, and sometimes had the wrong sign.", "The highest power factor is sought among the dopings of 10¹⁷ to 10²¹ per cm³ that give the coefficient the carriers' own sign, and leave the Fermi level within 0.5 eV of the gap.", "Doping only moves the Fermi level in the static crystal's bands, which is crude at 10²¹ per cm³. Phonon drag and polarons are left out, and whether the crystal can be so doped or so heated isn't calculated.", "The remaining notes are on the crystal's structure and ground state.", "In our tests on thirteen oxides of pentavalent V, the gap in r²SCAN was from 13% narrower than the measured one to 30% wider, and more often wider."], "caution": "Some of these results are doubtful; see the notes after them.", "structure": {"cell": {"a": 5.323, "b": 8.305, "c": 8.361, "alpha": 74.06, "beta": 71.95, "gamma": 89.96}, "sites": [["Zn", "1a", 0, 0, 0], ["Zn", "1a", 0.0181, 0.466, 0.6331], ["Zn", "1a", 0.3714, 0.9214, 0.2596], ["Zn", "1a", 0.5797, 0.5081, 0.9887], ["Zn", "1a", 0.9057, 0.9586, 0.627], ["Zn", "1a", 0.9702, 0.4393, 0.2464], ["V", "1a", 0.3995, 0.2421, 0.39], ["P", "1a", 0.1358, 0.6871, 0.8657], ["P", "1a", 0.5656, 0.1793, 0.8752], ["P", "1a", 0.8088, 0.7451, 0.3808], ["O", "1a", 0.0413, 0.8613, 0.2231], ["O", "1a", 0.0338, 0.8656, 0.8357], ["O", "1a", 0.1657, 0.6335, 0.7027], ["O", "1a", 0.2455, 0.0415, 0.4345], ["O", "1a", 0.2663, 0.3151, 0.5611], ["O", "1a", 0.2661, 0.1815, 0.9314], ["O", "1a", 0.3289, 0.3766, 0.2096], ["O", "1a", 0.3839, 0.6917, 0.9183], ["O", "1a", 0.5739, 0.7372, 0.3154], ["O", "1a", 0.6366, 0.0666, 0.0383], ["O", "1a", 0.6896, 0.1185, 0.7163], ["O", "1a", 0.6938, 0.3622, 0.8342], ["O", "1a", 0.7308, 0.2409, 0.3341], ["O", "1a", 0.7538, 0.8056, 0.5417], ["O", "1a", 0.9083, 0.5656, 0.4214], ["O", "1a", 0.9125, 0.5653, 0.0258]], "relaxed_in": "r²SCAN", "starting_structure": "a calculated one from the Materials Project"}, "values": {"net_doping_per_cm3": [1e+18, 1e+19, 1e+20, 1e+21], "seebeck_coefficient_microvolt_per_K": {"300 K": [-728, -530, -330, -125], "600 K": [-761, -563, -364, -160], "900 K": [-778, -579, -380, -176]}, "seebeck_coefficient_with_scattering_by_density_of_states_microvolt_per_K": {"300 K": [-731, -533, -334, -129], "600 K": [-754, -556, -357, -149], "900 K": [-781, -583, -385, -183]}, "seebeck_coefficient_by_axis_microvolt_per_K": {"best conducting": {"300 K": [-732, -533, -334, -127], "600 K": [-762, -563, -364, -160], "900 K": [-777, -578, -379, -175]}, "second": {"300 K": [-669, -470, -271, -77], "600 K": [-741, -543, -345, -154], "900 K": [-780, -582, -384, -188]}, "third": {"300 K": [-686, -488, -290, -115], "600 K": [-775, -577, -380, -188], "900 K": [-808, -612, -414, -215]}}, "conductivity_over_relaxation_time_1e18_per_ohm_m_s": {"300 K": [0.0028, 0.028, 0.28, 2.5], "600 K": [0.0019, 0.019, 0.19, 1.7], "900 K": [0.0013, 0.013, 0.13, 1.2]}, "conductivity_over_relaxation_time_by_axis_1e18_per_ohm_m_s": {"best conducting": {"300 K": [0.008, 0.08, 0.79, 7.2], "600 K": [0.0054, 0.054, 0.54, 4.8], "900 K": [0.0037, 0.037, 0.37, 3.3]}, "second": {"300 K": [0.00039, 0.0039, 0.037, 0.22], "600 K": [0.00019, 0.0019, 0.018, 0.15], "900 K": [0.00013, 0.0013, 0.012, 0.11]}, "third": {"300 K": [0.00017, 0.0017, 0.016, 0.11], "600 K": [0.0001, 0.001, 0.01, 0.091], "900 K": [8e-05, 0.0008, 0.0079, 0.073]}}, "fermi_level_above_the_conduction_band_bottom_eV": {"300 K": [-0.17, -0.11, -0.05, 0.02], "600 K": [-0.38, -0.27, -0.15, -0.01], "900 K": [-0.61, -0.44, -0.26, -0.07]}, "conductivity_mass_in_electron_masses": {"300 K": [9.9, 9.9, 10, 11], "600 K": [15, 15, 15, 17], "900 K": [21, 21, 22, 24]}, "seebeck_mass_in_electron_masses": {"300 K": [6.2, 6.1, 6.0, 4.8], "600 K": [4.0, 4.0, 3.9, 3.4], "900 K": [3.0, 3.0, 3.0, 2.6]}, "highest_power_factor_over_relaxation_time_1e10_W_per_m_K2_s": {"300 K": 4.8, "600 K": 4.5, "900 K": 3.7}, "doping_at_that_power_factor_per_cm3": {"300 K": 5e+20, "600 K": 7e+20, "900 K": 8e+20}, "seebeck_coefficient_at_that_power_factor_microvolt_per_K": {"300 K": -188, "600 K": -198, "900 K": -201}, "gap_of_these_bands_eV": 5.18}, "ground_state": {"method": "r²SCAN", "program": "dft", "energy_above_hull_meV_per_atom": 5, "magnetic_order": "none"}, "notes_on_the_results": {"notes": ["The electrons are so heavy that they may hop rather than move in bands, which the calculation assumes.", "The bands are r²SCAN's, corrected by a fit to HSE06's own levels at 38 k-points. Near the edges the fit misses a point that is left out of it by about 3 meV, on average.", "The bands have a gap of 5.18 eV, against a gap of 3.81 eV in r²SCAN with spin–orbit coupling.", "Within 0.3 eV of their bottom, the conduction bands have minima at the zone-boundary point k = (0.5, −0.5, 0) (one valley) and at the zone-boundary point k = (0.5, −0.5, 0) (one valley, 0.12 eV higher). Here k is in the reciprocal axes of the conventional cell. Valleys with a barrier of under 15 meV between them count as one.", "The values without an axis are for grains of all orientations side by side. In so low a symmetry the axes are the conductivity's principal ones, which are found anew at each doping and temperature. It can conduct under 5% as well along the second and along the third as it does at best, so the coefficient there is of little use."]}, "run_times": {"this_property": ["r²SCAN+SOC single point with band energies, 4 runs (26 atoms, 36 k-points): from 36 s (bands at 8 k-points) to 86 s (bands at 68 k-points) on 16 vCPUs, summing to 3.6 min.", "Gaussian-process model of a hybrid's correction to the bands, 3 runs: 1 to 2 s each on 4 vCPUs (AMD EPYC), summing to 4 s.", "HSE06+SOC single point with band energies, 3 runs (26 atoms, 12 k-points, light settings): from 2.3 min (bands at 9 k-points) to 2.8 min (bands at 12 k-points) on 32 vCPUs (AMD EPYC), summing to 7.9 min.", "BoltzTraP2, band interpolation and Boltzmann transport (26 atoms, 34 bands, 111 irreducible k-points): 6 s on 4 vCPUs (AMD EPYC).", "BoltzTraP2, band interpolation and search for valleys (26 atoms, 34 bands, 111 irreducible k-points): 2 s on 4 vCPUs (AMD EPYC).", "Together these used 5.2 vCPU-hours."]}}